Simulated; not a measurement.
{"formula": "SrPtIn2", "space_group": "Cmcm", "property": "surface energy and work function", "of": {"face": "(0 1 0)", "termination": "Sr, with 2 In at 1.02 Å beneath it as cut"}, "method": {"name": "r²SCAN on a slab", "program": "dft", "known_error": "In our r²SCAN tests, work functions were 0.2 eV too low on average and up to 0.7 (37 faces of 16 crystals), and five elements' mean surface energies within 21% of measurement; compounds' are untested."}, "notes": ["The surface stress is rough: in our test on one face of a metal, it went from 0.8 to 1.9 N/m with the mesh and the thickness.", "The cut breaks 22.4 Sr–In (3.61 Å), 5.6 In–In (3.48 Å) and 5.6 Sr–Pt (3.09 Å) bonds per nm², for the two new faces together.", "The slab is bare and stoichiometric. A learned potential (PET-OMat) chose its cut and starting positions, from which r²SCAN relaxed it. A reconstruction may have been missed, and no other thickness was tried.", "The values leave out spin–orbit coupling."], "values": {"surface_energy_J_per_m2": 0.71, "work_function_eV": 2.65, "tensile_surface_stress_averaged_over_directions_N_per_m": 0.6, "outer_atoms_move_out_from_slab_middle_A": {"Sr": -0.15}}, "structure": {"cell": {"a": 4.492, "b": 11.007, "c": 7.953}, "sites": [["Sr", "4c", 0, 0.0606, 0.25], ["Pt", "4c", 0, 0.7796, 0.25], ["In", "8f", 0, 0.3469, 0.0542]], "relaxed_in": "r²SCAN", "starting_structure": "a calculated one from the Materials Project", "slab": {"atoms": 24, "thickness_A": 16.5, "surface_cell": {"a": 4.49, "b": 7.95, "gamma": 90.0}}}, "ground_state": {"method": "r²SCAN", "program": "dft", "energy_above_hull_meV_per_atom": 0, "magnetic_order": "none"}, "run_times": {"this_property": ["The learned potential PET-OMat, first guess at the structure, which DFT may not use (8 atoms): 11 s on 4 vCPUs (Intel Xeon).", "The learned potential PET-OMat, screening and relaxations of candidate slabs, 3 runs (at most 112 atoms): from 25 s (1 face) to 2.2 min (14 faces) on 16 vCPUs (AMD EPYC), summing to 3.0 min.", "r²SCAN relaxation in a fixed cell, 3 runs (cell with vacuum): from 28 s (16 atoms, 81 k-points, 4 steps) to 67 s (40 atoms, 20 k-points, 5 steps) on 16 vCPUs (AMD EPYC), summing to 2.3 min.", "r²SCAN single point, 6 runs: from 16 s (8 atoms, 1,521 k-points) to 46 s (8 atoms, 1,015 k-points) on 16 vCPUs (AMD EPYC), summing to 3.5 min.", "Together these used 2.3 vCPU-hours.", "These runs were for 3 cuts of its faces together."]}}